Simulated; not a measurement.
{"formula": "InGeTe3", "space_group": "R-3", "property": "point defect", "of": {"defect": "As on Te's site"}, "method": {"name": "HSE06 supercell at one k-point, with the atoms held where r²SCAN+rVV10 left them after a search in PBEsol, and corrected for its size", "program": "VASP 6.6.1, with our DFT code for the band gap and the permittivities, and pydefect 0.10.1 for the correction", "known_error": "Only two deep acceptors' levels were checked, which were 0.06 and 0.13 eV deeper than measured."}, "notes": ["Charges from +3 to −1 were calculated, in a supercell of 50 atoms whose images lie 10.9 Å apart. There, at one mean-value k-point, away from Γ, VASP relaxed 18 defect structures with PBEsol, and then, with r²SCAN+rVV10, the best at each charge that the defect held. A relaxation stops, often at its first step in the second functional, once it is predicted to gain under 4 meV more in the first or 8 meV in the second, and that gain is counted. One that runs out of steps may have up to 50 meV left. The size correction (after Kumagai and Oba) uses a static permittivity of 10 to 22 by axis.", "The remaining notes are on the crystal's structure and ground state.", "Without spin–orbit coupling, a narrow gap in r²SCAN+rVV10 of a compound of Sb, Te, Hg or Tl can be too wide as well as too narrow.", "With spin–orbit coupling a gap in r²SCAN+rVV10 is usually too narrow, so it needn't be nearer the real one than the gap without."], "caution": "Some of these results are doubtful; see the notes after them.", "values": {"host_band_gap_eV": 1.15, "stable_charges": [1, -1], "transition_levels": [{"charges": "+1/-1", "above_valence_band_eV": 0.53, "below_conduction_band_eV": 0.61}]}, "structure": {"cell": {"a": 7.144, "c": 21.591}, "sites": [["In", "6c", 0, 0, 0.1664], ["Ge", "6c", 0, 0, 0.4442], ["Te", "18f", 0.0012, 0.348, 0.4119]], "relaxed_in": "r²SCAN+rVV10", "starting_structure": "a calculated one from the Open Quantum Materials Database"}, "ground_state": {"method": "r²SCAN+rVV10", "program": "our DFT code", "energy_above_hull_meV_per_atom": 0, "magnetic_order": "none"}, "notes_on_the_results": {"notes": ["VASP then ran HSE06 on four of the defect's structures and on the perfect cell, with the atoms held. Those are the states that were stable in r²SCAN or might become so, and the hybrid hasn't tested any other charge. The valence-band top is the perfect cell's highest level, moved by r²SCAN's step from its k-point to the true top, and the gap of 1.1 eV is HSE06's by our DFT code. These values leave out spin–orbit coupling, which narrows the ground state's gap by 0.16 eV.", "As the Fermi level rises through the gap, the defect's charge goes from +1 to −1. (+1/−1) lies 0.53 eV above the valence-band top and 0.61 eV below the conduction-band bottom. It takes more than one electron at once (negative U), and there the charge 0 lies 0.39 eV higher.", "Counting from the valence-band top, the study from r²SCAN+rVV10's energies, in the same gap, has (+1/−1) at 0.43 eV.", "At a charge of −1, it has 1 Ge at 2.42 Å and 2 In at 2.73 Å, where Te had 1 Ge at 2.58 Å and 2 In at 3.01 Å. At a charge of +1, it has 1 In at 2.63 Å and 2 Te at 2.67 to 2.70 Å, where Te had 1 Ge at 2.58 Å and 2 In at 3.01 Å (of which 1 In is now 4.54 Å away and 1 Ge is now 3.48 Å away), and lies 2.0 Å off the site, and one In atom has moved 0.8 Å away from the defect's site.", "At a charge of +1 it has moved so far that it is really an interstitial beside a vacancy. Only the nearest neighbours are listed, so longer bonds may be left out."]}, "run_times": {"this_property": ["Our DFT code, r²SCAN single point, 2 runs (10 atoms): 7 s (50 k-points) and 13 s (128 k-points) on 4 vCPUs (AMD EPYC).", "Our DFT code, r²SCAN single point with band energies, 2 runs (10 atoms, 81 k-points): 7 s (bands at 60 k-points) and 8 s (bands at 88 k-points) on 16 vCPUs (AMD EPYC).", "Our DFT code, r²SCAN single point with band energies, 5 runs (10 atoms): from 10 s (81 k-points, bands at 7 k-points) to 23 s (81 k-points, bands at 19 k-points) on 4 vCPUs, summing to 69 s.", "Our DFT code, HSE06 single point with band energies (10 atoms, 4×4×4 k-mesh, bands at 3 k-points): 1.7 min on 16 vCPUs (AMD EPYC).", "Our DFT code, r²SCAN DFPT Γ-point phonons, permittivity and Born charges with their ground state (10 atoms, 81 k-points, 9×9×9 k-mesh for the density and further k-points of its own for the field's response): 2.8 min on 16 vCPUs (AMD EPYC).", "pydefect, finite-size charge corrections, 22 runs: 2 to 3 s each on 4 vCPUs (AMD EPYC), summing to 50 s.", "Its runs, timed or not, include those on the perfect crystal, and the semilocal search for the defect's structures."]}}